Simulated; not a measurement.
{"formula": "LiTlSrCl4", "space_group": "P2_1/m", "property": "orbital make-up of the electronic states", "method": {"name": "r²SCAN+rVV10, with Löwdin's projections of the states", "program": "our DFT code", "known_error": "In our tests on 61 crystals, our DFT code and VASP agreed within 0.05 eV on a centre and 1 point on a share nine times in ten, but another choice of orbitals often changes a share by 10 to 60% of itself, and typically moves a centre by 0.1 eV, or by 0.3 for an early metal's d and 0.7 for a metal's p."}, "notes": ["Our DFT code projects the states on free atoms' orbitals, made orthogonal by Löwdin's method, and our own script averages over energy, so counts and shares are approximate.", "A shell's centre is the mean energy of the middle 80% of its filled states, over all its element's atoms, and its marks are the means around their 10% and 90% points. Its count includes its share of the bonds, so a formally empty shell has one too.", "Energies are from the valence-band top, and states are counted down to −17 eV. A shell may have gaps between its marks, so its centre is a mean and needn't be a level. Weight in a distant band can pull a mark far out, and the centre too.", "The shares of the highest filled and the lowest empty state are means over any states that are degenerate with them. Those within 0.3 eV can differ, since a flatter band nearby can outweigh that state.", "The rest of the states lies in shells that aren't named, such as most elements' outer s, or in no orbital, as between the atoms. Most metals' empty p shells aren't projected on, so their neighbours' counts and shares take in part of that weight.", "The empty d shell of Sr is projected on for the shares, and not for the counts.", "The d shell of Sr is wide enough to take in part of the neighbours' states, so its weight in the filled states can be too high.", "These states are calculated without spin–orbit coupling, which would split Tl 6p.", "The remaining notes are on the crystal's structure and ground state.", "Without spin–orbit coupling, the gap in r²SCAN+rVV10 of a halide of Tl or Pb is typically about 10% too narrow.", "With spin–orbit coupling a gap in r²SCAN+rVV10 is usually too narrow, so it needn't be nearer the real one than the gap without."], "values": {"filled_shells": {"Tl 6s": {"electrons_per_atom": 2.0, "centre_eV": -2.65, "lower_mark_eV": -3.9, "upper_mark_eV": -0.2}, "Tl 6p": {"electrons_per_atom": 0.7, "centre_eV": null, "lower_mark_eV": null, "upper_mark_eV": -1.2}, "Cl 3p": {"electrons_per_atom": 5.7, "centre_eV": -1.42, "lower_mark_eV": -2.5, "upper_mark_eV": -0.6}}, "shares_within_0.3_eV_of_the_valence_band_top_percent": {"Cl 3p": 73, "Tl 6s": 24, "Sr 4d": 1, "the rest": 1}, "shares_within_0.3_eV_of_the_conduction_band_bottom_percent": {"Tl 6p": 75, "Sr 4d": 7, "Cl 3p": 5, "the rest": 13}, "shares_of_the_highest_filled_state_percent": {"Cl 3p": 69, "Tl 6s": 29, "Sr 4d": 1, "the rest": 1}, "shares_of_the_lowest_empty_state_percent": {"Tl 6p": 77, "Sr 4d": 6, "Cl 3p": 4, "the rest": 13}}, "structure": {"cell": {"a": 6.744, "b": 6.728, "c": 8.623, "beta": 109.21}, "sites": [["Li", "2e", 0.2173, 0.25, 0.3014], ["Tl", "2e", 0.7332, 0.25, 0.9368], ["Sr", "2e", 0.7705, 0.25, 0.4449], ["Cl", "2e", 0.4218, 0.25, 0.1367], ["Cl", "2e", 0.4259, 0.25, 0.5764], ["Cl", "4f", 0.0153, 0.4949, 0.7257]], "relaxed_in": "r²SCAN+rVV10", "starting_structure": "a calculated one from the Alexandria database"}, "ground_state": {"method": "r²SCAN+rVV10", "program": "our DFT code", "energy_above_hull_meV_per_atom": 54, "magnetic_order": "none"}, "notes_on_the_results": {"notes": ["Part of Tl 6p lies far down, among the s bands, which pull its lower mark down to −13.7 eV, and can pull its centre too, which comes out at −4.24 eV, so neither is given as a value."]}, "run_times": {"this_property": ["Our DFT code, r²SCAN+rVV10 single point with density of states, 2 runs (14 atoms, 48 k-points, 567-point k-mesh for the density of states): 45 to 53 s each on 16 vCPUs (Intel Xeon).", "Of these, the runs added for the analysis of the shells (methods run: r²SCAN+rVV10) used 12 vCPU-minutes.", "Of these, the runs added for the analysis of the band edges (methods run: r²SCAN+rVV10) used 14 vCPU-minutes.", "A calculation may also rest on runs that weren't added for it."]}}